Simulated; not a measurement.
{"formula": "BaCa2Bi2O7", "space_group": "I4/mmm", "property": "optical response and colour of a metal", "method": {"name": "r²SCAN", "program": "dft", "known_error": "In our tests on 21 metals, its reflectance near 633 nm missed the measured one by 4 percentage points in the median, but by 19 to 28 in copper, TiN and AuAl₂, and in an earlier test by 38 in VN."}, "notes": ["The spectrum is that of independent particles, without local fields or spin–orbit coupling. The free electrons' damping isn't calculated, but taken as 0.1 eV. The transitions between bands are smeared by 0.1 eV, and their lifetimes, which would smooth peaks and dips, are left out.", "A reflectance is a flat surface's at normal incidence, and the colour is that of its mirror reflection in daylight. They and ε are means over polarisations. The film is free-standing and has that mean ε, and the sunlight is AM1.5G. The sphere is far smaller than the wavelength, and a value for a range is a mean over photon energy. The dip is the lowest clear local minimum from 390 to 750 nm, and its place is only rough.", "The lowest plasmon is taken as the first energy at which ε₁ rises through zero with an ε₂ under 2, or under 5 if that zero is sharp. The strongest peak of energy loss can lie far higher."], "caution": "Some of these results are doubtful; see the notes after them.", "structure": {"cell": {"a": 4.508, "c": 18.85}, "sites": [["Ba", "2a", 0, 0, 0], ["Ca", "4d", 0, 0.5, 0.25], ["Bi", "4e", 0, 0, 0.3867], ["O", "2b", 0, 0, 0.5], ["O", "4e", 0, 0, 0.2686], ["O", "8g", 0, 0.5, 0.1162]], "relaxed_in": "r²SCAN", "starting_structure": "a calculated one from the Alexandria database"}, "values": {"unscreened_plasma_energy_of_free_electrons_eV": 3.07, "least_unscreened_plasma_energy_over_polarisations_eV": 0.12, "polarisation_of_plasmon_and_onset": "across c", "lowest_plasmon_eV": 1.62, "interband_onset_eV": 2.08, "width_of_clear_window_above_plasmon_eV": 0.47, "reflectance_percent": {"450 nm": 13, "550 nm": 10, "633 nm": 7, "650 nm": 6}, "permittivity_at_633_nm": {"ε1": 2.7, "ε2": 0.65}, "dip_in_reflectance": {"wavelength_nm": 710, "reflectance_percent": 3}, "interband_ε2": {"0.5 eV": 0.0, "0.75 eV": 2.0, "1 eV": 10, "1.25 eV": 0.1, "1.5 eV": 0.01, "2 eV": 0.62, "3 eV": 1.7, "5 eV": 2.3}, "colour_CIELAB": {"L*": 37, "a*": -2, "b*": -10, "C*": 10}, "sunlight_absorbed_by_an_opaque_piece_percent": 62, "daylight_through_a_10_nm_film_percent": 88, "width_of_hyperbolic_range_eV": 0.54, "absorption_of_a_small_sphere_in_water_um2_per_um3": {"400 to 700 nm": 6.2, "700 to 1350 nm": 28}, "mean_interband_ε2_from_800_to_2500_nm": 3.1}, "ground_state": {"method": "r²SCAN", "program": "dft", "energy_above_hull_meV_per_atom": 102, "magnetic_order": "none"}, "notes_on_the_results": {"notes": ["The free electrons' plasma energy is 3.07 eV (3.8 across c and 0.1 along c). The plasmon is given for light polarised across c, where the crystal conducts best. With the transitions between bands, the lowest plasmon lies at 1.62 eV, where that polarisation's ε₁ rises through zero and ε₂, with the free electrons' part, is 0.42. By axis, the lowest plasmons are: 1.62 eV across c and 1.44 eV along c.", "Up to 8 eV, the mean ε₂ of the transitions between bands has local peaks of 14 at 0.9 eV, 3.2 at 3.4 eV, 3.1 at 4.6 eV and 4.8 at 6.8 eV. For light polarised across c, the ε₂ of the transitions between bands first reaches 1 at 2.08 eV. It stays under 1 from the plasmon up to 2.08 eV, which is a clear window of 0.47 eV.", "At 633 nm, depending on the polarisation, it reflects 5% across c and 10% along c, a contrast of 5 points.", "Between 0.5 and 5 eV, a small sphere of it in water absorbs with its most prominent peak at 1.29 eV, where its cross-section for each volume is 270 μm² per μm³ and ε is −3.4 + 0.07i for the polarisation that absorbs most. The sphere's plasmon needs ε₁ near −3.5 and a small ε₂.", "From 0.3 eV, the lowest energy that is looked at, to 0.84 eV the crystal is hyperbolic: ε₁ is negative for one polarisation and positive for another, and in both larger in size than ε₂. The loss matters least at 0.73 eV, where ε is −21 + 3.6i across c and 27 + 3.7i along c. Its upper end is set by the positive ε₁, and just beyond it ε is 29 + 29i along c.", "Along the direction that has next to no free electrons, ε₁ is negative near 1.2 eV, just above a strong transition between bands. Local fields would move that resonance up, and its lifetime, which the smearing here gives no far tail, would weaken it. So a contrast, a colour or a hyperbolic range that rests on it is unreliable.", "The remaining notes are on the crystal's structure and ground state.", "The crystal's relaxation began in space group Imm2 with 12 atoms in the primitive cell, and ended within 0.03 Å of the higher symmetry of space group I4/mmm.", "By the formula's charges, its Bi has a partly filled s shell, so in the real crystal those ions may split into two valences and open a gap. In our tests BaBiO₃, SrBiO₃ and BiO₂ were metals with one Bi site, but had gaps in lower forms with two."]}, "run_times": {"this_property": ["r²SCAN single point with independent-particle optics (12 atoms, 320 k-points, 160-point k-mesh for the optics, 125 bands, k·p interpolation between the k-points): 2.1 min on 4 vCPUs (AMD EPYC)."]}}